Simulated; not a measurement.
{"formula": "NiSn(PO4)2", "space_group": "P2_1/m", "property": "band gap and magnetic moments under pressure", "method": {"name": "r²SCAN+U (U = 2.4 eV on Ni), from cells of slightly less and more volume with the shape and atoms relaxed, at 0 K", "program": "dft", "known_error": "In our tests of r²SCAN on nine mostly stiff crystals without moments, the gap's dE/d ln V was on average 1.0 eV from the measured one and its dE/dP 7 meV per GPa, though a soft crystal's error per GPa can be many times that, and those tests say nothing of a magnet's slopes."}, "notes": ["The slopes leave out spin–orbit coupling, which can change them.", "The remaining notes are on the crystal's structure and ground state.", "In our tests on oxides of divalent Mn or Ni, the gap in r²SCAN with a U was mostly too narrow, by up to 1.8 eV.", "r²SCAN+U can choose the wrong magnetic order, or give one to a crystal that really has none."], "caution": "Some of these results are doubtful; see the notes after them.", "values": {"gap_slope_with_pressure_meV_per_GPa": 24.9, "gap_slope_with_log_volume_eV": -1.49, "least_direct_gap_slope_with_log_volume_eV": -0.85, "log_moment_slope_with_log_volume": -0.03, "hydrostatic_bulk_modulus_GPa": 59.8}, "structure": {"cell": {"a": 4.856, "b": 5.828, "c": 9.839, "beta": 90.27}, "sites": [["Ni", "2e", 0.0725, 0.25, 0.2253], ["Sn", "2e", 0.4385, 0.25, 0.7258], ["P", "2e", 0.6142, 0.25, 0.4097], ["P", "2e", 0.8739, 0.25, 0.9144], ["O", "2e", 0.1822, 0.25, 0.8834], ["O", "2e", 0.309, 0.25, 0.3888], ["O", "2e", 0.6865, 0.25, 0.5618], ["O", "2e", 0.8291, 0.25, 0.0643], ["O", "4f", 0.2372, 0.5424, 0.6607], ["O", "4f", 0.2764, 0.5466, 0.1621]], "relaxed_in": "r²SCAN+U (U = 2.4 eV on Ni)", "starting_structure": "a calculated one from the Materials Project"}, "ground_state": {"method": "r²SCAN+U", "program": "dft", "energy_above_hull_meV_per_atom": 33, "band_gap_eV": 3.5, "band_gap_with_spin_orbit_eV": 3.5, "magnetic_order": "antiferromagnetic"}, "notes_on_the_results": {"notes": ["With 2% less and more volume (steps of 0.02 in ln V), and the shape and atoms relaxed, in the same magnetic order, the pressure changes by +1.24 and −1.15 GPa, which is a bulk modulus of 59.8 GPa. Each 1% of volume changes a by 0.32%, b by 0.36% and c by 0.33%, and the angles too.", "The r²SCAN+U gap changes by +26 meV when squeezed and by −33 meV when stretched, so dE/d ln V is −1.49 eV and dE/dP is 24.9 meV per GPa.", "The least direct gap changes by +15 meV when squeezed and by −19 meV when stretched, so its dE/d ln V is −0.85 eV and its dE/dP is 14.2 meV per GPa.", "The integral of the spin density's size, which is 0.17 μB per atom, changes by +0.05% when squeezed and by −0.06% when stretched, so d ln m/d ln V is −0.03.", "A slope of under 1 eV in the volume is within the method's error, so even its sign is unsure."]}, "run_times": {"this_property": ["r²SCAN+U relaxation in a fixed cell, 9 runs (48 atoms, 64 k-points, spin-polarised): from 2.4 min (2 steps) to 7.0 min (7 steps) on 16 vCPUs (Intel Xeon), summing to 32 min.", "r²SCAN+U single point with band energies, 3 runs (48 atoms, 64 k-points, spin-polarised): from 96 s (bands at 35 k-points) to 1.9 min (bands at 34 k-points) on 16 vCPUs (Intel Xeon), summing to 5.2 min.", "Together these used 10 vCPU-hours."]}}